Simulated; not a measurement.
{"formula": "BaPdZn6", "space_group": "P4/mmm", "property": "relaxed structure and formation energy", "method": {"name": "r²SCAN", "program": "dft", "known_error": "On alloys and other crystals with few anions or none in our tests, it missed measured formation enthalpies by 0.05 eV per atom and volumes by 1.5% on average. Its competing phases and elements may have used any of our builds. Put on one zero, their energies agreed within 0.13 meV per atom in nine of ten, but about one magnetic run in fifty ended in another state."}, "notes": ["A learned potential took the relaxation's first steps, and DFT finished it. No distortion of lower symmetry was looked for, except any that an order of spins or orbitals brings, so the crystal may be unstable against one.", "The hull is built from a list of measured and predicted phases of these elements, in the same method. Most of those were relaxed by a learned potential and then loosely by DFT, which in a few left the potential's cell as it was.", "In our tests the cohesive energies of 22 transition metals missed by 0.4 eV per atom on average, and a compound carries its elements' errors in proportion.", "The states at the Fermi level are averaged over about 0.1 eV.", "A label such as Zn1 counts that element's sites, in the structure's order.", "The formation energy is relative to bcc Ba, fcc Pd (ferromagnetic in r²SCAN, unlike the real metal; the moments lower that metal by about 10 meV per Pd atom) and hcp Zn.", "Our list of phases has no other structure of this formula, so none was compared."], "caution": "Some of these results are doubtful; see the notes after them.", "structure": {"cell": {"a": 4.437, "c": 8.083}, "sites": [["Ba", "1a", 0, 0, 0], ["Pd", "1b", 0, 0, 0.5], ["Zn", "2h", 0.5, 0.5, 0.1712], ["Zn", "4i", 0, 0.5, 0.3381]], "relaxed_in": "r²SCAN", "before_relaxation": {"source": "a calculated one from the Alexandria database", "space_group": "P4/mmm", "cell": {"a": 4.526, "c": 8.064}, "sites": [["Ba", "1a", 0, 0, 0], ["Pd", "1b", 0, 0, 0.5], ["Zn", "2h", 0.5, 0.5, 0.1662], ["Zn", "4i", 0, 0.5, 0.3363]]}}, "values": {"formation_energy_eV_per_atom": -0.217, "energy_above_hull_meV_per_atom": 131, "cohesive_energy_eV_per_atom": 2.09, "band_gap_eV": 0.0, "states_at_fermi_level_per_eV_per_atom": 0.46, "unenhanced_sommerfeld_coefficient_mJ_per_K2_per_mol_of_atoms": 1.09, "density_g_per_cm3": 6.64, "volume_Å3_per_atom": 19.89, "magnetic_order": "none", "dimensions_of_bonding": 3, "is_polar": false, "nearest_neighbours_Å": {"Pd–Zn": 2.58, "Zn–Zn": 2.6, "Ba–Zn": 3.43}, "neighbours": {"Ba": "16 Zn (8 at 3.43 and 8 at 3.52 Å)", "Pd": "8 Zn at 2.58 Å [cube]", "Zn1": "5 Zn (4 at 2.60 and 1 at 2.77 Å) and 4 Ba at 3.43 Å", "Zn2": "2 Pd at 2.58 Å, 7 Zn (2 at 2.60, 1 at 2.62 and 4 at 3.14 Å) and 2 Ba at 3.52 Å"}, "lowest_mixture_of_other_formulas": [{"formula": "BaZn5", "space_group": "Cmcm", "share_of_atoms": 0.562, "formation_energy_eV_per_atom": -0.26, "structure_is_from": "the Materials Project"}, {"formula": "BaPd4Zn9", "space_group": "I4/mcm", "share_of_atoms": 0.438, "formation_energy_eV_per_atom": -0.461, "structure_is_by_analogy": true}], "energy_above_that_mixture_meV_per_atom": 131}, "notes_on_the_results": {"notes": ["In a separate calculation of its elastic constants at 0 K, a strain lowered the structure's energy, so it came out mechanically unstable. These values are for it undistorted.", "No lower state came from starting with parallel spins."]}, "run_times": {"relaxation_and_ground_state": ["The learned potential PET-MAD, first guess at the structure, which DFT may not use (8 atoms): 14 s on 4 vCPUs (AMD EPYC).", "r²SCAN single point, 5 runs (8 atoms): from 9 s (192 k-points, light settings) to 20 s (192 k-points, spin-polarised, light settings) on 4 vCPUs (Intel Xeon), summing to 76 s.", "r²SCAN relaxation (8 atoms, 294 k-points, 5 steps): 31 s on 4 vCPUs (Intel Xeon).", "r²SCAN single point with band energies (8 atoms, 294 k-points, bands at 148 k-points): 25 s on 4 vCPUs (Intel Xeon).", "Together these used 9.7 vCPU-minutes."]}}